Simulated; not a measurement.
{"step": "TiO(CH3CH(CH3)O)2* → TiO(CH3CH(CH3)O)* + CH3CH(CH3)O*", "face": "TiN(100)", "about": "Part of a network of reactions for the thermal atomic layer deposition of TiN on itself. The slab was cut from the crystal at rev-vdW-DF2's lattice (a = 4.230 Å), and is 6.4 Å thick, with its lowest 50% of atoms held and N and Ti outermost. In rev-vdW-DF2 it had the lowest surface energy of 6 endings with the film's own formula, of 6 low-index faces that aren't polar, each in its smallest cell. In rev-vdW-DF2's tests of this slab with Cl, CO and an adatom, a finer k-mesh than the energies' moved an energy of adsorption by up to 0.03 eV (1.4%), a wider cell (where the site was the same) by 0.010 eV (0.5%), and more held layers by 0.12 eV (6.2%), where the percentages are of those energies' mean size. Its low work function can bring the program's warning of density in the vacuum, but 7.5 Å more vacuum moved the energies of NH₃, NH₂ and Br by under 0.001 eV (0.1% of their binding). Vibrations are taken on a rigid slab, so by the reduced mass the stretch of a bond to one of its N, other than H's, can be a quarter or more too low.", "method": "Plane-wave PAW DFT in our DFT code. rev-vdW-DF2 made the structures and vibrations, from starts that learned potentials proposed, and r²SCAN+rVV10, optB88-vdW and RPBE are single points on those structures. optB88-vdW is close kin to rev-vdW-DF2, so their agreement shows little, and RPBE has no dispersion, so it binds large fragments too weakly. A star marks what is adsorbed. Each fragment is alone in its cell on a clean face, where a film that grows is crowded and rough. Energies are electronic, with no zero-point energy unless they say so. The slab is Ti60N60, with its lowest 60 atoms held, in a cell of 1.34 nm² by 25 Å, with a dipole correction. Its k-mesh is 2×2 shifted for structures and 2×2 shifted for energies, which are extrapolated from a Gaussian smearing of 0.2 eV. Each energy had a search for lower electronic states. rev-vdW-DF2's also tested for a magnet, and the other methods have spin only where it found one. Wavenumbers are with the slab held still, so by the reduced mass the stretch of a bond to one of its atoms is too low, by up to about half where that atom is much the lighter. Reactants and products are each at their lowest found, and apart, from runs that aren't among those timed here. Atoms count as bonded within 1.22 times the sum of their covalent radii plus 0.1 Å, and hollows of different stacking aren't told apart.", "search": "The learned potential PET-MAD began 18 scans and 40 guesses with the bonds half made, and refined the lowest, which it also tried at 24 other places. Another learned potential climbed from 32 copies of the lowest tops. DFT tried 3 of the lowest paths, and a lower one may exist. Moves between sites and conformers are taken to be faster than the step. One calculator jumped between all these structures, which is the likely cause of any warning on its trajectory's energy.", "known_errors": ["Against 15 barriers of small molecules on Ru, Rh, Ir and NiAl, derived from measurements (three are those of functionals that match molecular beams, one of them RPBE), the mean absolute error was 0.41 eV (46% of the mean size) in rev-vdW-DF2, 0.50 (55%) in r²SCAN+rVV10, 0.35 (39%) in optB88-vdW and 0.16 (18%) in RPBE. On average rev-vdW-DF2 put the 7 from the gas 0.56 eV (77%) too low, the 5 splittings on the surface 0.29 eV (31%) too low and the 3 recombinations 0.28 eV (22%) too high. In rev-vdW-DF2, 29 differences between them of over 0.2 eV (0.87 on average) were 58% off, and 86% had the right sign. So rev-vdW-DF2 missed our pass mark (0.2 eV and 25%, with differences under 50% off and 85% right in sign). RPBE met it. Trends between faces are barely tested. No measured case had a halogen, a precursor or a large ligand, or was on Mo or a silicide.", "In all 26 whole reactions that were checked against tabulated enthalpies (of metal halides, carbonyls and RuO₄), all four methods put the way from the gaseous precursor to the film too far uphill, by a mean 1.6 to 1.9 eV a molecule (47% to 57% of the mean size). Their spread doesn't show this error, and how it's shared among the steps is unknown.", "A random 162 steps were searched again on PET-MAD alone, about three times as hard and from another seed. In rev-vdW-DF2 its top was over 0.1 eV lower (about 14% of a typical barrier) in 24, and that much higher in 11. Only 10 of the lower ones were converged saddles that lead to the products, and those were at most 0.5 eV lower.", "As a test of the program alone, VASP made r²SCAN+rVV10 single points on the same structures for 1099 steps of smaller fragments without spin. Its barriers differed from our DFT code's by a mean 0.004 eV (0.6% of their mean size), and by at most 0.03."], "outcome": "The top is a saddle that was converged on DFT's forces, with a negative curvature along its mode. DFT relaxations from its two sides gave the structures before and after it. Those could stop at 0.05 eV/Å, so either may be a shelf and no true minimum.", "top_above_the_reactants_eV": {"rev-vdW-DF2": 1.98, "r²SCAN+rVV10": 1.98, "optB88-vdW": 1.92, "RPBE": 2.05, "range": "0.13 eV, 7% of their mean size (0.06 eV without RPBE)"}, "reaction_energy_eV": {"rev-vdW-DF2": 1.24, "r²SCAN+rVV10": 1.2, "optB88-vdW": 1.21, "RPBE": 1.07, "range": "0.17 eV, 14% of their mean size (0.04 eV without RPBE)", "signs": "agree"}, "rates": {"about": "By transition-state theory, at kT/h over the highest in free energy of the top and the two sides, with no tunnelling, diffusion or count of equivalent paths. Where two fragments meet, a constant is per site, and is to be multiplied by both coverages. The adsorbate's atoms vibrate harmonically on a rigid slab, with imaginary modes and those under 50 cm⁻¹ raised to that, which understates the entropy of what is loosely bound.", "°C": [200, 300, 400], "forward": {"rev-vdW-DF2_zero_point_change_to_the_top_eV": -0.03, "rev-vdW-DF2_prefactor_over_the_top_at_300_°C_per_s": "2.3e+12", "log10_rate_constant_per_s": {"rev-vdW-DF2": [-8.4, -4.7, -2.2], "r²SCAN+rVV10": [-8.4, -4.7, -2.2], "optB88-vdW": [-7.8, -4.2, -1.8], "RPBE": [-9.1, -5.3, -2.7], "range": [1.3, 1.1, 0.9], "range_without_RPBE": [0.6, 0.5, 0.4]}}, "backward": {"rev-vdW-DF2_zero_point_change_to_the_top_eV": -0.01, "rev-vdW-DF2_prefactor_over_the_top_at_300_°C_per_s": "1.2e+12", "log10_rate_constant_per_s": {"rev-vdW-DF2": [4.3, 5.7, 6.6], "r²SCAN+rVV10": [3.8, 5.3, 6.3], "optB88-vdW": [4.5, 5.8, 6.8], "RPBE": [1.7, 3.5, 4.8], "range": [2.8, 2.3, 2.0], "range_without_RPBE": [0.7, 0.5, 0.5]}}}, "in_rev-vdW-DF2": {"apart": {"TiO(CH3CH(CH3)O)2*": "Ti to 1 N and 4 Ti; O to 1 Ti (×3)", "TiO(CH3CH(CH3)O)*": "Ti to 1 N and 4 Ti; O to 1 Ti (×2)", "CH3CH(CH3)O*": "O to 1 Ti"}, "along_the_path": {"before": {"eV_against_the_top_on_the_structures_mesh": -1.77, "parting_Ti1–O12_Å": 1.91, "bonded": "Ti to 1 N and 4 Ti; O to 1 Ti (×3)"}, "top": {"eV_against_the_top_on_the_structures_mesh": 0.0, "parting_Ti1–O12_Å": 3.4, "bonded": "Ti to 1 N and 4 Ti; O to 1 Ti (×3)"}, "after": {"eV_against_the_top_on_the_structures_mesh": -0.8, "parting_Ti1–O12_Å": 4.76, "bonded": "Ti to 1 N and 4 Ti; O to 1 Ti (×3)"}}, "at_the_top": {"bonds_to_the_slab_Å": {"Ti1–N(s)": [1.87], "Ti1–Ti(s)": [2.8, 2.83, 2.91, 3.01], "O12–Ti(s)": [2.05], "O23–Ti(s)": [2.21], "O24–Ti(s)": [1.9]}, "own_bonds_Å": {"C2–C6": 1.53, "C6–C8": 1.53, "C6–O12": 1.41, "C13–C17": 1.52, "C17–C19": 1.52, "Ti1–O23": 1.96, "C17–O23": 1.42, "Ti1–O24": 1.82}, "bader_charge_e": -1.04, "bader_charges_e": {"Ti1": 1.45, "C2": 0.02, "C6": 0.57, "C8": 0.01, "O12": -1.15, "C13": 0.02, "C17": 0.54, "C19": 0.03, "O23": -1.21, "O24": -1.11}, "work_function_eV": {"clean": 3.18, "with_it": 3.29}, "d_band_centre_of_the_bonded_atoms_when_clean_eV": 0.79, "largest_move_of_a_slab_atom_Å": 0.3, "wavenumbers_cm-1": "49i 30 55 67 75 87 106 113 150 154 178 189 195 221 223 236 269 276 318 351 392 410 437 441 470 518 523 666 820 827 887 889 904 912 954 958 1089 1099 1105 1116 1142 1146 1272 1279 1294 1303 1325 1337 1345 1355 1416 1419 1424 1425 1435 1438 1447 1449 2753 2824 2911 2925 2929 2933 2982 2994 2994 2999 3003 3006 3012 3021", "structure_Å": "Ti1 0.00 0.00 1.86; C2 -3.18 2.68 4.07; H3 -3.80 3.55 3.78; H4 -2.86 2.81 5.11; H5 -3.80 1.78 3.99; C6 -1.98 2.58 3.12; H7 -1.35 1.72 3.45; C8 -1.11 3.84 3.19; H9 -0.21 3.70 2.58; H10 -0.81 4.05 4.22; H11 -1.69 4.70 2.81; O12 -2.46 2.34 1.82; C13 -2.25 -1.32 4.30; H14 -1.30 -1.15 4.83; H15 -2.96 -1.79 5.01; H16 -2.67 -0.35 4.00; C17 -2.03 -2.20 3.08; H18 -3.01 -2.35 2.57; C19 -1.46 -3.57 3.45; H20 -2.14 -4.10 4.14; H21 -0.48 -3.46 3.92; H22 -1.35 -4.19 2.54; O23 -1.16 -1.54 2.17; O24 0.86 1.60 1.99; Ti(s) -1.31 -1.80 -0.02; Ti(s) 1.75 -1.08 -0.10; Ti(s) -2.08 1.28 0.11; Ti(s) 0.97 1.97 0.12; N(s) -0.18 0.07 -0.01"}}, "notes": ["Whatever has over nine atoms other than H is in a wider cell than the rest. Each energy is taken against its own cell's clean slab."], "run_times": ["a search for a fragment's poses with the learned potential PET-MAD (144 atoms): 1,157 s on 16 vCPUs (AMD EPYC).", "a search for a step's saddles with the learned potential PET-MAD (144 atoms): 3,081 s on 16 vCPUs (AMD EPYC).", "rev-vdW-DF2 search for a saddle and its ends in our DFT code, with the learned potential PET-MAD choosing the steps, 2 runs (144 atoms): 838 to 5,181 s each on 16 vCPUs (AMD EPYC).", "rev-vdW-DF2 relaxation of a slab in our DFT code (120 atoms): 53 s on 16 vCPUs (AMD EPYC).", "rev-vdW-DF2 single point on a slab in our DFT code, with a search for lower electronic states, 3 runs (120 to 144 atoms): 85 to 949 s each on 16 vCPUs (AMD EPYC, Intel Xeon).", "r²SCAN+rVV10 single point on a slab in our DFT code, with a search for lower electronic states, 2 runs (120 to 144 atoms): 203 to 297 s each on 16 vCPUs (AMD EPYC, Intel Xeon).", "optB88-vdW single point on a slab in our DFT code, with a search for lower electronic states, 2 runs (120 to 144 atoms): 63 to 183 s each on 16 vCPUs (AMD EPYC, Intel Xeon).", "RPBE single point on a slab in our DFT code, with a search for lower electronic states, 2 runs (120 to 144 atoms): 38 to 45 s each on 16 vCPUs (AMD EPYC, Intel Xeon).", "searches for saddles and their ends with a learned potential, and not DFT (144 atoms): 31 s on one shared H100.", "rev-vdW-DF2 force constants of an adsorbate by finite differences in our DFT code, 4 runs (144 atoms): 765 to 896 s each on 16 vCPUs (AMD EPYC)."]}